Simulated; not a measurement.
{"formula": "BiVO4", "space_group": "I4_1/amd", "property": "point defect", "of": {"defect": "Mo on V's site"}, "method": {"name": "r²SCAN supercell at one k-point, searched from several starting structures in PBEsol, relaxed in VASP, given its energies by single points in our DFT code, corrected for its size, and set against HSE06's band edges", "program": "VASP 6.6.1 for the supercells' structures, with our DFT code for their energies, our DFT code for the band edges and the permittivity, and pydefect 0.10.1 for the correction", "known_error": "Twenty donors' levels were 0.15 eV from measured ones on average, but the seven deeper than 0.1 eV were 0.4 off and the worst 1.4; formation energies were 0.5 eV off for Schottky and Frenkel pairs, nearly all in halides, and a like calculation of neutral oxygen vacancies was 0.8 eV off. All those tests but the oxygen vacancies' had VASP's energies for the supercells, and not our DFT code's. The cells weren't relaxed again in our DFT code, which would usually change the energies only slightly. A capture's relaxation and emission peak are more sensitive to that."}, "notes": ["Charges from +1 to −1 were calculated, in a supercell of 48 atoms whose images lie 9.7 Å apart. There, at one mean-value k-point, away from Γ, VASP relaxed nine defect structures with PBEsol, and then, with r²SCAN, the best at each charge that the defect held. A relaxation stops, often at its first step in the second functional, once it is predicted to gain under 4 meV more in the first or 8 meV in the second, and that gain is counted. One that runs out of steps may have up to 50 meV left. The size correction (after Kumagai and Oba) uses a static permittivity of 49 to 52 by axis.", "Only the nearest neighbours are listed, so longer bonds may be left out. In such a compound of Bi and V, HSE06's gap may be too wide as well as too narrow, and the levels' depths err with it. The edges' error also passes into the formation energies of charged states, and of those with a shallow or localised carrier.", "The remaining notes are on the crystal's structure and ground state.", "With spin–orbit coupling a gap in r²SCAN is usually too narrow, so it needn't be nearer the real one than the gap without."], "caution": "Some of these results are doubtful; see the notes after them.", "values": {"host_band_gap_eV": 3.74, "stable_charges": [1, 0], "further_charges_may_be_stable": true, "transition_levels": [{"charges": "+1/0", "above_valence_band_eV": 3.08, "below_conduction_band_eV": 0.66, "kind": "electron localised at the defect"}], "formation_energy_with_fermi_level_at_valence_band_top_eV": {"+1": -2.34, "0": 0.75}, "formation_energy_with_fermi_level_in_mid_gap_eV": null, "growth_for_these_energies": {"favours_the_defect": "most", "chemical_potentials_from_elements_at_0_K_eV": {"Mo": -2.08, "V": -3.76}, "in_equilibrium_with": ["solid MoO₂ from the Materials Project", "solid Bi₂MoO₆ from the Materials Project"]}, "unpaired_electrons": {"+1": 0, "0": 1}, "capture_of_a_carrier": {"charge_before": 0, "captures": "hole", "zero_phonon_line_eV": 3.08, "relaxation_energy_eV": 1.02, "mean_phonon_energy_meV": 86, "huang_rhys_factor": 11.8, "classical_barrier_to_nonradiative_capture_eV": 1.05, "emission_peak_if_radiative_eV": 2.07, "emission_width_at_300_K_eV": 0.72}}, "structure": {"origin_choice": 2, "cell": {"a": 7.303, "c": 6.441}, "sites": [["Bi", "4a", 0, 0.75, 0.125], ["V", "4b", 0, 0.25, 0.375], ["O", "16h", 0, 0.0689, 0.2059]], "relaxed_in": "r²SCAN", "starting_structure": "a measured one from the Crystallography Open Database"}, "ground_state": {"method": "r²SCAN", "program": "our DFT code", "energy_above_hull_meV_per_atom": 0, "magnetic_order": "none"}, "notes_on_the_results": {"notes": ["Aligned by the mean electrostatic potential, HSE06's valence-band top lies 0.46 eV below r²SCAN's, and its conduction-band bottom 0.42 eV above r²SCAN's, whose gap is 2.87 eV with the supercell's settings. These values leave out spin–orbit coupling, which narrows the ground state's gap by 0.20 eV. Unless it is said below, a deep level stays put while those edges move, so its depth changes by that edge's shift.", "The formation energies and levels are from single points in our DFT code with r²SCAN, at the same k-point, on the structures that VASP relaxed: the perfect cell's and the defect's at a charge of +1, and also as the trapped electron distorts it. The elements' energies are our DFT code's too, as the chemical potentials are. The structures, the spins, the orbitals that decide which states count and the relaxation that follows a capture are VASP's. So are r²SCAN's own gap and band edges above, and the energy by which the perfect crystal traps a carrier, which therefore compares only roughly with the energies here.", "At the level (+1/0) the electron is localised on a single V (one with 4 O neighbours). Its energy is taken from the orbital that it fills, in the distorted cell with that orbital empty, since r²SCAN would spread it out, and moves with the conduction-band bottom from r²SCAN to HSE06. It isn't known whether the defect can turn negative, since no starting structure put a second electron into the first one's distortion.", "At a charge of +1, it has 4 O at 1.76 Å, where V had 4 O at 1.71 Å. At a charge of 0 the defect has the localised electron. 71% of its orbital is on one V. The V's 4 bonds to O, of 1.72 Å, lengthen by 0.05 Å.", "At a charge of 0 the defect can capture a hole from the valence-band top, which frees 3.08 eV. The atoms then move, by 1.5 amu^½ Å in mass-weighted distance, and give 1.02 eV to phonons, so the emission peaks at 2.07 eV. Of that relaxation, 0.65 eV is the correction for the cell's size, mostly for the ions' polarisation beyond it. The motion and its forces are only those within the cell. By the forces that set off that motion, the phonons' mean energy is 86 meV, and so the Huang–Rhys factor is 12. That makes the band 0.70 eV wide at half its height in the cold, and 0.72 eV at 300 K. The two states' parabolas cross 1.0 eV up, which is the classical barrier to capture without light. Any error in HSE06's gap passes into these energies. Stiff modes rule the phonons' mean energy, so the Huang–Rhys factor is a lower bound. This isn't the light of a transition within Mo's own d or f shells, which wasn't calculated. In our tests in GaN, this method's emission peaks were 0.15 to 0.9 eV too low.", "Where Mo has a partly filled d or f shell, its levels are less sure, since r²SCAN misplaces such a shell. At a charge of −1 the extra electrons spread widely from each of the search's usual starting structures that settled in PBEsol, whose conduction band lies too low. So three distorted starting structures were relaxed again at a k-point where that band lies 0.14 eV higher. None gave a settled structure with those electrons localised in the gap. A DX centre isn't ruled out.", "By this method an electron also traps itself in the perfect crystal, by 0.47 eV, so no more than the rest of its depth binds it to the defect.", "O₂ is taken as no richer than at 1000 K and 1 bar, and all else is at 0 K. With the Fermi level less than 2.34 eV above the valence-band top its energy is below zero, so it would form until it had pushed the Fermi level back.", "Another form of this crystal is 1 meV per atom lower, so this one may be unstable to a distortion that this supercell can't hold.", "At one or more charges, the potentials at the distant atoms, on which the correction for the supercell's size is aligned, disagree among themselves. So that correction is unusually uncertain there, and the values that it's likeliest to spoil aren't given.", "The remaining notes are on the crystal's structure and ground state.", "Without spin–orbit coupling, a wide gap in r²SCAN of an oxide of Bi is typically within about 10% of the measured edge of absorption."]}, "run_times": {"this_property": ["Our DFT code, r²SCAN single point, 4 runs: from 8 s (12 atoms, 4×4×4 k-mesh) to 41 s (48 atoms, 1 k-point, charged cell) on 4 vCPUs, summing to 79 s.", "Our DFT code, HSE06 single point with band energies (12 atoms, 4×4×4 k-mesh, bands at 3 k-points): 38 s on 16 vCPUs (AMD EPYC).", "Our DFT code, r²SCAN single point with band energies, 2 runs (12 atoms, 5×5×5 k-mesh): 7 s (bands at 4 k-points) and 25 s (bands at 14 k-points) on 4 vCPUs.", "Our DFT code, r²SCAN DFPT Γ-point phonons, permittivity and Born charges with their ground state (12 atoms, 5×5×5 k-mesh, further k-points of its own for the field's response): 34 s on 16 vCPUs (AMD EPYC).", "pydefect, finite-size charge corrections, 13 runs: 2 to 3 s each on 4 vCPUs, summing to 32 s.", "Its runs, timed or not, include those on the perfect crystal, and any on an element, but not those behind its hull of competing phases."]}}